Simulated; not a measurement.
{"material": "amorphous SiO₂/largely crystalline HfO₂ with an oxide layer of 75% Lu and 25% Sr", "family": "dipole layers between amorphous silica and largely crystalline hafnia", "design": {"dopant": "Lu", "codopant": "Sr", "share": 25}, "added_cations_1e14_per_cm2": {"Lu": 5.44, "Sr": 1.81}, "method": "Learned potentials made this structure. NEP89 quenched the two films, and PET-MAD relaxed them, and then, with every mass set to 25 u, melted the middle of the stack at 5000 K, held it at 3200 K for 4.5 ps, cooled it to 1400 K in 9 ps and then to 100 K, and relaxed it. r²SCAN at 500 eV (PAW, Γ point, dipole correction) then relaxed it for up to 12 steps, towards 0.12 eV/Å. Atoms tagged 0 stayed where the potentials put them, and those tagged 2 moved as one body. The undoped stacks' and crystalline oxides' values were calculated beforehand in the DFT code, with the same PAW files. A threshold shift is the vacuum step of a blank, which is the same stack with a layer of HfO₂, less this stack's.", "check_against_measurements": "This method missed its check: for six elements, differences between mean shifts were 0.32 V off, where 0.25 was allowed and predicting no change gives 0.44. That supports a large change's direction, and not its size. The other quantities are unchecked. No measured shift was compared for Lu. Measured with Sr alone, in other stacks: the most negative of five caps of unknown dose (Kirsch et al., Applied Physics Letters, 2008), whose shifts were 0.25 to 0.6 V in size (Sivasubramani et al., VLSI Symposium 2007).", "limits": "There is no silicon channel, gate metal or fixed charge, and the layer was put at the interface by hand. The potentials have no explicit long-range electrostatics. PET-MAD's energies favour large dipoles more than r²SCAN's do, so it probably exaggerates differences between layers. The slab's free faces can set its gap. The melt's height is fixed by an assumed volume for each oxide, which the added thickness mostly repeats.", "note": "This is one small glass. Its step scatters from glass to glass by 0.6 to 1.2 V, depending on the layer, so only the mean of many is a prediction. A state's shares are as the DFT code divides it among the atoms, and another division would give other shares.", "zero_of_the_shifts": "The blank only adds HfO₂ to HfO₂, which should shift nothing, yet its vacuum step lies 0.26 ± 0.05 V from that of the stack with no layer, for an unknown cause. So the zero of these shifts is unsure by about that much, and those from the blank were mostly more negative than the measured ones.", "threshold_shift_of_all_cells_V": {"mean": -0.418, "standard_error": 0.079, "cells": 126, "mean_from_the_stack_with_no_layer": -0.154}, "r2SCAN": {"vacuum_step_hafnia_less_silica_eV": -0.955, "slab_gap_eV": 4.424, "highest_filled_state_shares": {"Si": 0.0, "O": 0.91, "Hf": 0.03, "Lu": 0.05, "Sr": 0.0}, "lowest_empty_state_shares": {"Si": 0.02, "O": 0.52, "Hf": 0.36, "Lu": 0.05, "Sr": 0.06}, "threshold_shift_V": -1.127, "largest_force_left_eV_per_angstrom": 0.087, "dopants": {"Lu": {"effective_coordination_number": 5.28, "oxygen_bond_angstrom": 2.207, "share_of_its_oxygens_on_Si": 0.29, "share_of_its_oxygens_on_Hf": 0.79}, "Sr": {"effective_coordination_number": 5.12, "oxygen_bond_angstrom": 2.539, "share_of_its_oxygens_on_Si": 0.3, "share_of_its_oxygens_on_Hf": 0.7}}, "Si_O_Si_bridges": 44, "oxygens_on_one_Si": 8, "O_O_bonds": 0}, "structure_from_the_learned_potentials": {"cell_angstrom": [10.5, 10.5, 29.0], "elements": "Si Si Si O O Si O Si O O O O O Si O Si O Si O O O Si O O Si O O O O O Si Si Si O Si Si O Si O O O O Si O Si O O O O O Si Si O O O Si Si O O O Si O O Si O O O O O O O O Hf O O O Hf O O O O O O O O O O O Hf Hf O O O O Hf O Hf Hf Hf Hf Hf O O O O Hf O Hf O Hf Hf O O O O Hf O O Hf O Hf Hf Hf O O Hf Hf O Hf Hf O O O O Hf O O O O O O O O O O Lu O O Lu O Lu Sr O Sr O O Lu O Lu Lu O O O", "tags": "1000001001111010101000100000111111001100000110100011111111101111011010001222122122122221111112211121212112121222112111222112211122122121112212211111111111111111111", "positions_angstrom": [[2.965, 7.916, 14.822], [4.351, 6.326, 8.806], [2.448, 8.462, 7.958], [2.838, 4.144, 6.118], [7.627, 9.33, 5.26], [5.653, 1.527, 7.707], [5.22, 0.663, 8.999], [7.677, 0.293, 5.954], [6.146, 0.677, 6.388], [10.464, 4.908, 12.667], [7.802, 7.005, 12.457], [3.934, 6.116, 10.357], [3.35, 8.591, 13.382], [7.079, 5.138, 6.06], [8.099, 9.646, 11.615], [1.261, 4.443, 6.367], [1.974, 3.981, 10.291], [0.442, 7.311, 6.308], [3.898, 9.813, 10.974], [1.574, 8.473, 6.574], [0.241, 3.421, 5.566], [9.214, 2.897, 5.882], [8.092, 4.362, 11.886], [8.537, 1.519, 5.223], [8.112, 7.9, 5.89], [5.745, 7.101, 8.648], [7.882, 7.853, 7.511], [10.353, 6.924, 7.759], [9.957, 3.735, 10.236], [0.119, 0.046, 11.462], [0.131, 7.527, 9.26], [9.316, 10.068, 10.61], [7.398, 5.759, 11.499], [0.395, 6.13, 10.047], [7.291, 6.694, 8.5], [4.309, 4.074, 6.796], [5.769, 8.746, 12.447], [7.377, 8.627, 12.663], [3.362, 9.729, 8.306], [4.557, 2.524, 7.108], [8.149, 4.062, 5.498], [8.451, 0.153, 7.372], [8.473, 1.536, 8.24], [9.578, 8.619, 9.843], [3.819, 0.132, 9.583], [7.405, 5.312, 7.652], [1.493, 8.378, 9.25], [3.285, 7.091, 7.872], [7.002, 2.208, 8.31], [9.685, 7.836, 5.456], [4.36, 9.595, 12.553], [9.635, 3.805, 11.854], [7.754, 6.29, 10.001], [4.277, 7.113, 15.467], [9.857, 2.327, 12.511], [0.556, 1.181, 12.569], [2.74, 2.675, 10.853], [8.943, 0.869, 9.678], [3.505, 5.406, 12.91], [4.376, 4.826, 8.23], [4.266, 5.06, 11.538], [5.836, 5.431, 11.961], [4.14, 3.441, 11.283], [0.663, 4.586, 9.562], [0.984, 4.418, 7.987], [2.924, 1.486, 9.78], [4.445, 0.471, 13.344], [9.368, 2.627, 7.48], [9.667, 8.602, 16.296], [7.318, 6.586, 5.325], [1.026, 5.926, 5.73], [5.529, 4.662, 5.87], [1.377, 10.175, 19.729], [3.832, 6.484, 21.954], [6.319, 1.238, 23.713], [3.832, 9.984, 21.956], [6.533, 2.946, 19.613], [6.361, 6.485, 21.756], [1.114, 6.48, 21.777], [5.147, 4.727, 20.144], [6.318, 4.736, 23.711], [3.52, 1.231, 23.774], [5.217, 1.152, 19.908], [8.759, 8.232, 23.777], [1.074, 4.731, 23.734], [6.319, 8.241, 23.706], [9.088, 2.978, 21.962], [7.737, 1.304, 19.858], [6.56, 9.907, 19.59], [4.019, 8.114, 17.684], [5.244, 8.221, 20.022], [10.414, 4.776, 20.106], [5.188, 6.37, 18.029], [6.361, 9.991, 21.752], [2.371, 6.482, 23.357], [10.32, 2.985, 18.295], [1.153, 6.383, 19.7], [6.121, 3.252, 16.338], [10.206, 1.229, 22.257], [9.201, 1.227, 18.399], [7.612, 9.983, 23.341], [2.476, 4.741, 20.134], [1.116, 9.983, 21.776], [5.053, 3.277, 18.045], [2.441, 1.433, 19.515], [2.37, 2.98, 23.356], [7.929, 6.724, 17.818], [10.203, 4.729, 22.259], [7.819, 8.246, 19.839], [7.612, 6.482, 23.344], [2.37, 9.982, 23.357], [9.088, 9.98, 21.96], [0.267, 8.268, 20.065], [2.936, 9.484, 18.718], [6.363, 2.981, 21.754], [1.294, 3.093, 19.684], [0.126, 10.104, 18.192], [9.956, 1.368, 16.371], [7.611, 2.979, 23.343], [3.519, 8.232, 23.773], [4.95, 4.734, 22.238], [3.79, 4.9, 18.632], [6.623, 6.558, 19.52], [1.116, 2.976, 21.775], [3.834, 2.983, 21.958], [9.291, 8.251, 18.242], [0.841, 2.928, 16.398], [10.246, 4.565, 16.026], [4.949, 8.236, 22.235], [4.951, 1.234, 22.237], [1.886, 3.248, 14.726], [1.075, 8.233, 23.734], [8.758, 4.729, 23.775], [10.455, 6.546, 18.14], [10.204, 8.232, 22.259], [7.597, 4.694, 19.566], [8.016, 10.046, 18.052], [2.255, 3.7, 17.826], [1.075, 1.233, 23.734], [8.761, 1.228, 23.776], [10.457, 1.254, 20.144], [9.089, 6.481, 21.965], [3.518, 4.733, 23.772], [2.372, 1.223, 16.454], [2.752, 8.935, 16.095], [9.142, 4.846, 18.039], [7.649, 2.716, 17.674], [4.582, 3.788, 15.077], [3.945, 0.959, 18.015], [7.792, 8.791, 14.177], [3.53, 1.833, 14.704], [7.036, 10.142, 15.886], [1.939, 2.018, 12.108], [9.06, 6.63, 15.032], [6.974, 4.883, 15.435], [1.632, 7.026, 14.659], [1.595, 5.092, 13.871], [2.72, 6.704, 18.444], [5.302, 5.585, 14.37], [0.709, 10.123, 15.952], [5.388, 9.655, 17.768], [5.35, 1.43, 16.021], [0.889, 0.496, 13.969]]}, "structure_after_r2SCAN": {"cell_angstrom": [10.5, 10.5, 29.0], "elements": "Si Si Si O O Si O Si O O O O O Si O Si O Si O O O Si O O Si O O O O O Si Si Si O Si Si O Si O O O O Si O Si O O O O O Si Si O O O Si Si O O O Si O O Si O O O O O O O O Hf O O O Hf O O O O O O O O O O O Hf Hf O O O O Hf O Hf Hf Hf Hf Hf O O O O Hf O Hf O Hf Hf O O O O Hf O O Hf O Hf Hf Hf O O Hf Hf O Hf Hf O O O O Hf O O O O O O O O O O Lu O O Lu O Lu Sr O Sr O O Lu O Lu Lu O O O", "tags": "1000001001111010101000100000111111001100000110100011111111101111011010001222122122122221111112211121212112121222112111222112211122122121112212211111111111111111111", "positions_angstrom": [[3.16, 8.252, 14.786], [4.351, 6.326, 8.806], [2.448, 8.462, 7.958], [2.838, 4.144, 6.118], [7.627, 9.33, 5.26], [5.653, 1.527, 7.707], [5.274, 0.607, 8.961], [7.677, 0.293, 5.954], [6.146, 0.677, 6.388], [10.669, 4.94, 12.561], [7.822, 7.106, 12.431], [3.928, 6.16, 10.349], [3.47, 8.936, 13.349], [7.079, 5.138, 6.06], [8.213, 9.734, 11.667], [1.261, 4.443, 6.367], [2.058, 4.073, 10.229], [0.442, 7.311, 6.308], [3.909, 9.922, 10.938], [1.574, 8.473, 6.574], [0.241, 3.421, 5.566], [9.214, 2.897, 5.882], [8.217, 4.467, 11.906], [8.537, 1.519, 5.223], [8.112, 7.9, 5.89], [5.745, 7.101, 8.648], [7.882, 7.853, 7.511], [10.353, 6.924, 7.759], [10.019, 3.736, 10.212], [0.209, 0.108, 11.316], [0.125, 7.544, 9.254], [9.364, 10.106, 10.573], [7.506, 5.831, 11.469], [0.398, 6.158, 10.04], [7.291, 6.694, 8.5], [4.309, 4.074, 6.796], [5.822, 8.844, 12.325], [7.405, 8.723, 12.642], [3.362, 9.729, 8.306], [4.557, 2.524, 7.108], [8.149, 4.062, 5.498], [8.451, 0.153, 7.372], [8.473, 1.536, 8.24], [9.574, 8.652, 9.815], [3.836, 0.192, 9.538], [7.405, 5.312, 7.652], [1.488, 8.39, 9.241], [3.285, 7.091, 7.872], [7.002, 2.208, 8.31], [9.685, 7.836, 5.456], [4.495, 9.827, 12.468], [9.743, 3.867, 11.836], [7.852, 6.341, 9.969], [4.509, 7.49, 15.389], [9.869, 2.367, 12.463], [0.593, 1.249, 12.434], [2.805, 2.781, 10.824], [8.928, 0.895, 9.67], [3.694, 5.757, 12.952], [4.376, 4.826, 8.23], [4.324, 5.208, 11.595], [5.941, 5.505, 11.839], [4.13, 3.573, 11.436], [0.702, 4.623, 9.557], [0.984, 4.418, 7.987], [3.072, 1.629, 9.713], [4.742, 0.749, 13.14], [9.368, 2.627, 7.48], [9.981, 9.222, 16.114], [7.318, 6.586, 5.325], [1.026, 5.926, 5.73], [5.529, 4.662, 5.87], [1.931, 10.76, 19.514], [4.403, 7.094, 21.73], [6.89, 1.847, 23.489], [4.403, 10.593, 21.732], [7.1, 3.552, 19.393], [6.933, 7.094, 21.532], [1.686, 7.09, 21.553], [5.712, 5.338, 19.904], [6.89, 5.345, 23.486], [4.091, 1.84, 23.55], [5.777, 1.746, 19.686], [9.33, 8.841, 23.552], [1.645, 5.34, 23.509], [6.89, 8.85, 23.482], [9.66, 3.587, 21.738], [8.3, 1.933, 19.673], [7.077, 10.501, 19.371], [4.535, 8.684, 17.46], [5.802, 8.82, 19.814], [10.981, 5.375, 19.868], [5.748, 6.973, 17.806], [6.932, 10.6, 21.528], [2.942, 7.091, 23.133], [10.923, 3.548, 18.085], [1.713, 6.989, 19.474], [6.706, 3.803, 16.108], [10.778, 1.838, 22.032], [9.748, 1.819, 18.224], [8.183, 10.592, 23.117], [3.041, 5.33, 19.894], [1.687, 10.592, 21.552], [5.635, 3.84, 17.819], [2.997, 2.008, 19.279], [2.942, 3.589, 23.132], [8.487, 7.256, 17.626], [10.775, 5.338, 22.035], [8.361, 8.828, 19.628], [8.183, 7.091, 23.119], [2.942, 10.591, 23.133], [9.659, 10.589, 21.736], [0.807, 8.855, 19.862], [3.492, 10.073, 18.523], [6.935, 3.59, 21.53], [1.889, 3.677, 19.47], [0.642, 10.644, 18.015], [10.503, 1.9, 16.207], [8.183, 3.588, 23.119], [4.09, 8.841, 23.549], [5.521, 5.343, 22.013], [4.359, 5.484, 18.393], [7.165, 7.134, 19.302], [1.687, 3.585, 21.55], [4.406, 3.592, 21.734], [9.801, 8.832, 18.093], [1.466, 3.36, 16.214], [10.913, 5.029, 15.732], [5.52, 8.845, 22.011], [5.522, 1.843, 22.012], [2.38, 3.568, 14.446], [1.646, 8.842, 23.51], [9.329, 5.338, 23.55], [11.017, 7.151, 17.905], [10.776, 8.841, 22.035], [8.176, 5.29, 19.399], [8.54, 10.656, 17.894], [2.866, 4.228, 17.596], [1.646, 1.842, 23.51], [9.332, 1.837, 23.551], [11.026, 1.847, 19.93], [9.66, 7.09, 21.74], [4.089, 5.342, 23.548], [2.963, 1.705, 16.21], [3.071, 9.357, 16.0], [9.738, 5.386, 17.918], [8.252, 3.359, 17.487], [5.091, 4.283, 14.934], [4.519, 1.521, 17.801], [7.709, 8.87, 14.189], [4.156, 2.33, 14.476], [7.78, 10.707, 15.634], [1.95, 2.064, 11.981], [9.364, 7.146, 15.036], [7.42, 5.461, 15.209], [1.804, 7.418, 14.644], [1.676, 5.43, 13.877], [3.29, 7.287, 18.267], [5.657, 6.129, 14.198], [1.16, 10.567, 15.809], [5.918, 10.235, 17.531], [6.019, 1.964, 15.733], [0.859, 0.54, 13.815]]}, "run_times": ["melt and quench of 2 cells with the learned potential PET-MAD, 64 runs (163 atoms): 2,035 to 5,457 s each on 4 vCPUs (AMD EPYC, Intel Xeon).", "r²SCAN relaxation, 127 runs (163 atoms): 138 to 1,285 s each on 16 vCPUs (AMD EPYC, Intel Xeon).", "HSE06 single point, 4 runs (163 atoms): 678 to 1,212 s each on 16 vCPUs (Intel Xeon)."]}